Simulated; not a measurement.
{"material": "amorphous C₈₆Si₁₄ at 2.275 g/cm³", "family": "covalent amorphous films", "design": {"base": "C", "second": "Si", "second_percent": 14, "third": null, "third_percent": 0, "fourth": null, "fourth_percent": 0, "packing": 74}, "nominal_atomic_percent": {"C": 86.0, "Si": 14.0}, "method": "One cell of this glass, which learned potentials quenched from the melt and DFT then relaxed. One cell's values scatter about the glass's. Springs hindered gas molecules from forming while it was hot, and where there is Si they also hinder any O from bonding to C or H. The density is an input. So fast a quench leaves far more dangling bonds than a real film has, and the composition may really crystallise or unmix. VASP then calculated the cells in r²SCAN+rVV10 at one k-point, without spin. A cell counts as relaxed if no force is over 0.15 eV/Å. A learned potential proposes how the ions follow a strain or a field, and directions in which it slides are pinned. That can leave one cell's modulus a fifth too high. The moduli are Voigt's averages, an upper bound. Neighbours are counted within 0.4 Å of the sum of their covalent radii but not across four-membered rings, and their means are over the atoms other than hydrogen. The mean bond length averages each kind of bond's median, and leaves out bonds to hydrogen. The formation energy is from the elements' crystals and molecules, whose runs had their own cutoff and k-meshes, with no correction. The electrons' responses are plain r²SCAN's. The spectrum is of independent electrons on a finer mesh, with the empty bands raised by HSE06's shift. The index is at 633 nm, from ε∞ in a finite field, with that spectrum's dispersion. A defect's absorption can pull a cell's index below √ε∞.", "check_against_measurements": {"summary": "Against measurements on deposited films, at their measured densities, this method's mean error, and its root-mean-square error in a change, were: Young's modulus 15% high and 31% (9 cases, and 4 with no value); index 31% high and 76% (10 cases, and 7 with no value); dielectric constant κ 4% low and 23% (13 cases, and 1 with no value). Over amorphous materials of all sorts, they were 1% high and 2% for 50 bond lengths, and 1% high and 13% for 53 coordination numbers. The index did no better than predicting no change. No formation energy or thermal conductivity was compared.", "properties": {"Young's modulus": {"bar": "missed, with an error in a change of 31%, against a bar of 22% and 143% for predicting no change", "least_change_taken_as_resolved": "37%"}, "dielectric constant κ": {"bar": "missed, with an error in a change of 23%, against a bar of 15% and 40% for predicting no change", "least_change_taken_as_resolved": "27%"}, "mean bond length": {"bar": "missed, with an error in a change of 2.7% among films, against a bar of 2% and 22% for predicting no change", "least_change_taken_as_resolved": "4%"}, "mean coordination number": {"bar": "missed, with an error in a change of 13% (15% among films), against a bar of 10% and 69% for predicting no change", "least_change_taken_as_resolved": "17%"}}, "failed": {"refractive index": "an error in a change of 76%, against a bar of 3.5% and 18% for predicting no change"}}, "atoms_in_the_cell": {"C": 86, "Si": 14}, "density_g_per_cm3": 2.275, "youngs_modulus_gpa": 169.524, "mean_coordination": 3.16, "mean_bond_length_angstrom": 1.585, "formation_energy_ev_per_atom": 0.565, "pressure_gpa": 3.656, "bulk_modulus_gpa": 114.056, "shear_modulus_gpa": 67.686, "hse06_gap_between_levels_at_gamma_ev": 0.262, "failures": ["It gave no response to a field. Its gap in r²SCAN is under 0.25 eV, which is too narrow for a finite field."], "structure_from_the_learned_potential": {"cubic_cell_side_angstrom": 10.135, "positions_angstrom": {"C": [[2.032, 9.595, 7.372], [8.51, 2.776, 8.499], [2.903, 4.207, 9.298], [2.93, 7.308, 8.851], [5.338, 8.013, 1.176], [0.602, 5.86, 6.357], [4.744, 3.834, 3.144], [4.644, 6.267, 2.869], [8.395, 9.735, 4.048], [2.152, 8.324, 6.784], [5.369, 10.054, 3.389], [5.468, 8.232, 8.977], [0.731, 6.882, 5.331], [9.846, 1.974, 6.573], [7.612, 2.535, 6.299], [7.244, 3.377, 8.911], [4.395, 1.554, 8.563], [0.985, 9.209, 4.809], [5.043, 7.67, 2.539], [0.721, 1.507, 7.428], [3.985, 5.174, 9.815], [4.772, 0.65, 7.829], [8.914, 9.165, 2.752], [7.528, 0.735, 0.189], [1.998, 3.522, 2.572], [0.447, 1.404, 8.81], [8.586, 0.883, 4.756], [4.885, 9.657, 5.597], [7.724, 8.7, 4.755], [8.763, 1.44, 0.405], [4.953, 7.429, 10.039], [6.179, 3.55, 8.016], [1.982, 9.574, 8.758], [7.513, 8.508, 6.138], [1.38, 8.143, 5.647], [0.367, 6.718, 4.042], [3.309, 6.184, 2.453], [1.536, 7.931, 1.811], [4.277, 3.865, 1.697], [3.691, 3.563, 4.228], [4.991, 8.623, 3.559], [9.824, 1.197, 5.37], [2.221, 3.814, 0.352], [1.42, 0.508, 6.708], [6.375, 3.089, 6.696], [6.365, 9.124, 9.548], [8.726, 2.577, 7.105], [0.669, 5.149, 8.623], [4.966, 9.664, 7.038], [1.16, 0.365, 9.481], [8.519, 6.504, 2.012], [9.364, 1.975, 9.327], [6.621, 0.211, 1.262], [0.834, 0.313, 5.431], [4.163, 3.362, 5.554], [1.636, 8.668, 0.649], [6.032, 0.736, 2.404], [3.92, 6.508, 9.625], [0.932, 9.912, 0.587], [4.679, 8.415, 4.949], [7.483, 1.655, 5.223], [2.319, 3.643, 3.92], [2.936, 7.311, 7.444], [2.379, 6.903, 2.09], [6.149, 9.118, 0.801], [1.243, 4.217, 4.684], [5.461, 2.805, 5.701], [0.077, 5.995, 7.624], [7.309, 10.085, 9.124], [6.031, 1.782, 4.828], [1.364, 4.697, 5.957], [2.292, 4.304, 6.953], [4.947, 4.477, 0.589], [5.403, 5.274, 3.428], [8.344, 5.315, 2.971], [0.672, 3.89, 2.08], [1.928, 4.589, 8.278], [2.266, 8.419, 9.503], [8.266, 7.758, 2.683], [3.521, 3.671, 6.755], [0.131, 4.993, 9.93], [5.075, 8.408, 7.629], [2.915, 3.534, 1.534], [7.537, 7.612, 3.867], [0.9, 4.215, 0.657], [5.276, 0.505, 4.648]], "Si": [[8.644, 5.939, 0.231], [7.754, 3.704, 2.277], [6.824, 4.33, 0.306], [7.054, 5.875, 4.208], [8.695, 6.954, 8.248], [6.098, 2.476, 3.108], [8.22, 9.189, 7.711], [9.549, 2.418, 2.231], [4.612, 7.121, 6.39], [0.016, 5.038, 3.47], [4.326, 3.324, 8.384], [0.457, 8.354, 3.262], [7.027, 6.664, 6.504], [9.677, 0.268, 1.579]]}}, "structure_relaxed_by_dft": {"cubic_cell_side_angstrom": 10.135, "positions_angstrom": {"C": [[2.045, 9.566, 7.337], [8.513, 2.778, 8.491], [2.952, 4.228, 9.296], [2.951, 7.289, 8.813], [5.327, 8.025, 1.205], [0.642, 5.912, 6.371], [4.751, 3.864, 3.163], [4.627, 6.297, 2.921], [8.382, 9.742, 4.018], [2.215, 8.305, 6.73], [5.33, 10.079, 3.397], [5.504, 8.255, 9.014], [0.757, 6.906, 5.323], [9.854, 1.984, 6.545], [7.613, 2.562, 6.29], [7.22, 3.363, 8.921], [4.329, 1.49, 8.699], [1.024, 9.221, 4.748], [5.009, 7.697, 2.558], [0.704, 1.47, 7.407], [4.014, 5.195, 9.815], [4.733, 0.647, 7.898], [8.902, 9.163, 2.719], [7.538, 0.786, 0.214], [2.004, 3.545, 2.575], [0.434, 1.389, 8.788], [8.592, 0.894, 4.73], [4.897, 9.69, 5.628], [7.726, 8.713, 4.717], [8.781, 1.522, 0.429], [4.972, 7.446, 10.05], [6.157, 3.53, 8.038], [1.944, 9.52, 8.725], [7.634, 8.469, 6.114], [1.456, 8.142, 5.575], [0.301, 6.719, 4.051], [3.309, 6.216, 2.464], [1.49, 7.878, 1.782], [4.301, 3.914, 1.713], [3.682, 3.574, 4.235], [4.983, 8.653, 3.577], [9.834, 1.201, 5.331], [2.243, 3.836, 0.356], [1.426, 0.488, 6.681], [6.36, 3.074, 6.714], [6.403, 9.141, 9.606], [8.746, 2.617, 7.085], [0.674, 5.16, 8.629], [4.98, 9.695, 7.07], [1.127, 0.317, 9.454], [8.518, 6.494, 1.976], [9.371, 1.989, 9.307], [6.604, 0.251, 1.291], [0.862, 0.32, 5.38], [4.142, 3.321, 5.567], [1.582, 8.603, 0.615], [5.982, 0.771, 2.413], [3.95, 6.521, 9.608], [0.898, 9.869, 0.559], [4.713, 8.433, 4.976], [7.488, 1.671, 5.218], [2.31, 3.659, 3.935], [2.97, 7.283, 7.411], [2.329, 6.84, 2.064], [6.174, 9.125, 0.852], [1.223, 4.225, 4.693], [5.444, 2.761, 5.735], [0.099, 6.026, 7.643], [7.336, 10.118, 9.172], [6.042, 1.779, 4.835], [1.351, 4.72, 5.97], [2.264, 4.288, 6.966], [4.98, 4.53, 0.623], [5.376, 5.305, 3.494], [8.305, 5.294, 2.955], [0.677, 3.871, 2.067], [1.961, 4.621, 8.284], [2.218, 8.355, 9.461], [8.252, 7.749, 2.629], [3.484, 3.621, 6.752], [0.115, 4.95, 9.911], [5.142, 8.441, 7.645], [2.933, 3.587, 1.548], [7.535, 7.618, 3.827], [0.918, 4.187, 0.641], [5.266, 0.524, 4.668]], "Si": [[8.657, 5.904, 0.218], [7.734, 3.673, 2.292], [6.847, 4.336, 0.318], [7.067, 5.866, 4.234], [8.69, 6.929, 8.283], [6.071, 2.489, 3.127], [8.064, 9.073, 7.766], [9.55, 2.411, 2.14], [4.681, 7.144, 6.392], [10.124, 5.041, 3.468], [4.305, 3.247, 8.383], [0.409, 8.335, 3.248], [7.111, 6.657, 6.495], [9.685, 0.269, 1.588]]}}, "run_times": ["melt and quenches on learned NEPs in LAMMPS, and an anneal on PET-MAD-S 1.6, 6 runs (100 atoms): 5,472 to 5,688 s each on 4 vCPUs (AMD EPYC).", "r²SCAN+rVV10 relaxation in VASP, 5 runs (100 atoms): 320 to 1,696 s each on 16 vCPUs (AMD EPYC).", "a step, with no result, 4 runs: 55 to 59 s each on 16 vCPUs (AMD EPYC, Intel Xeon).", "r²SCAN+rVV10 elastic constants in VASP, 5 runs (100 atoms): 490 to 1,400 s each on 16 vCPUs (AMD EPYC, Intel Xeon).", "HSE06 levels in VASP, 4 runs (100 atoms): 88 to 134 s each on 16 vCPUs (AMD EPYC).", "r²SCAN optical spectrum in VASP, 4 runs (100 atoms): 214 to 356 s each on 16 vCPUs (AMD EPYC, Intel Xeon)."]}